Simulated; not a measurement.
{"formula": "Na2In2ZrS6", "space_group": "C2/m", "property": "Bader charges", "method": {"name": "r²SCAN, with Bader's analysis of the density", "program": "our DFT code", "known_error": "In our tests on over 100 crystals, our DFT code's and VASP's mean charges of an element differed by 0.01 e in the median, and by about 0.3 e at most, in perchlorates, where our DFT code's match a calculation with all the electrons."}, "notes": ["A Bader charge is not an oxidation state: in a salt it's usually smaller, and in an alloy it also counts how the atoms share the space.", "Our own script averages the atoms' charges, and gives any maximum of the density on a bond between two like atoms of a non-metal or metalloid to those atoms.", "The remaining notes are on the crystal's structure and ground state.", "The gap in r²SCAN is typically 20 to 30% too narrow, by our tests."], "structure": {"cell": {"a": 6.574, "b": 11.252, "c": 7.114, "beta": 108.45}, "sites": [["Na", "4g", 0, 0.1691, 0], ["In", "4h", 0, 0.3319, 0.5], ["Zr", "2c", 0, 0, 0.5], ["S", "4i", 0.2544, 0, 0.2863], ["S", "8j", 0.2362, 0.1647, 0.7187]], "relaxed_in": "r²SCAN", "starting_structure": "a calculated one from the Alexandria database"}, "values": {"mean_charges_e": {"Na": 0.87, "In": 1.46, "Zr": 2.27, "S": -1.16}, "mean_basin_volumes_Å3": {"Na": 9.5, "In": 14.9, "Zr": 12.4, "S": 31.1}}, "ground_state": {"method": "r²SCAN", "program": "our DFT code", "energy_above_hull_meV_per_atom": 29, "magnetic_order": "none"}, "run_times": {"this_property": ["Our DFT code, r²SCAN single point with Bader charges (11 atoms, 160 k-points): 25 s on 4 vCPUs (Intel Xeon)."]}}